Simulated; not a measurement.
{"kind": "the pinning of a ferroelectric domain wall by a point defect", "material": "HfO₂", "phase": "the polar orthorhombic phase (Pca2₁), with its long axis a, its polar and spacer layers of oxygen stacked along b, and its polar axis c. Its non-polar parent is taken as the cubic fluorite", "condition": "on its own relaxed lattice", "wall": "180° wall on (100), with the tetragonal pattern kept and the polar layers in register", "domains": "B is A under the operation (−a,b,−c) about a cation's site of the cubic fluorite. The tetragonal pattern is the oxygen columns' alternating shift along a.", "route": "As the wall moves, each oxygen stays within its own tetrahedron of cations.", "defect": "Al in place of Hf, with a charge of −1", "site": "at (0.5, 0, 0.5) of the non-polar parent's cell", "method": "Plane-wave PAW DFT at 0 K, with no applied field and no zero-point energy, in our DFT code, whose builds are named with the runs below. The main method is r²SCAN+rVV10, on whose forces the structures were relaxed. The periodic cell has 192 sites and two walls, and is 42 Å long. Its vectors are held at the clean cell's, midway through a step. The defect repeats every 7.1 Å along the wall, one to 51 Å², and every energy is for that area. A uniform background balances its charge, with no correction. Its images make a charged sheet, whose field can attract a wall that is more polarisable than a domain. One wall was put at 6 places, 2.6 Å apart. At each, the defect began on its own site, wherever the switching had carried that, and its diffusion wasn't searched. Deep in a domain the defect lies 11.8 Å or more from either wall. Each time DFT relaxed it, the learned potential PET-MAD then relaxed 11 shaken copies, and DFT tried the lowest other forms that it found, and those from the wall's other places, if any. PET-MAD also relaxed up to 8 starts each time with one nearby oxygen moved by about 1 Å. DFT tried up to three low forms from those, and any like forms from the other places, short of a hop, which lowered none of the structures. A wall's stated distance leaves out any slide or lean of under a fifth of a step. At its lowest place, the host's moves and any empty site count from a clean cell whose wall lies only about there, which can shift them by 0.1 Å or more. A climbing elastic band joins each place to the next. It began on the clean wall's path, and on another too where PET-MAD found a lower one from other orders of the moving rows. The values in r²SCAN, PBEsol, LDA and HSE06 are single points on the main method's structures, stretched to each one's own lattice, which tend to agree better than separate relaxations would. Our DFT code's energies are on a shifted 2×2×1 k-mesh, at a cutoff of 540 eV (510 in HSE06). Its search for lower electronic states was on for each of those points, which were closed shells, without spin.", "numerical_checks": "For 55 cases in AlN, GaN and ZnO, a cell of 1.5 or 2 times the area, with longer columns, changed 54 bindings by 0.012 eV on average (7% of their mean size, and 0.15 eV at most, though some under 0.04 eV rose by half or more), and one by 0.22 eV, or 46% (GaN's N vacancy with a charge of +3, which took another form in the wider cell). But the barrier through the defect, less the clean wall's, fell in 46 of the 47 that have one, on average by about 100% of its mean size, and in nine enough to change its sign. For three defects in PbTiO₃, at 2.25 times the area, those two changes were 27% and 87%. For six at HfO₂'s Pbca wall, at twice the area, they were 7% and 104%, and for a charged vacancy the second changed sign. At another of HfO₂'s (010) walls three bindings fell by 8 to 38%, most for a charged vacancy that had held the wall partway through a step. So barriers, and such bindings, hold only for the cell that is named. Other walls of fluorites, and the niobates, hadn't been compared so. In 16 cases VASP's bindings on the same structures differed by 4% on average. Three times as many shaken copies changed none of 15 defects in AlN, HfO₂ and PbTiO₃ by over 1 meV, but shakes can miss a lower form altogether. Only fluorites can have had such starts, and the method says if they did. ", "series": ["The 180° wall on (100), with the tetragonal pattern kept and the polar layers in register, moving so that each oxygen stays within its own tetrahedron of cations, in HfO₂, on its own relaxed lattice, with a defect at (0.5, 0, 0.5) of the non-polar parent's cell, in a supercell of 192 sites, changing the defect", "The 180° wall on (100), with the tetragonal pattern kept and the polar layers in register, moving so that each oxygen stays within its own tetrahedron of cations, with Al in place of a cation, with a charge of −1, at (0.5, 0, 0.5) of the non-polar parent's cell, in a supercell of 192 sites, changing the crystal"], "lab_check": "No measured wall energy, barrier or binding energy was found for HfO₂ or ZrO₂, so these values are unchecked. Of the first twelve 180° walls calculated in Hf₀.₅Zr₀.₅O₂, the main method's lowest is the one that is locally Pbca, which is the one that has been imaged (PMC8814215). That is a weak test, since earlier calculations agree. A preprint's line scans find more La at two of HfO₂'s walls than in the domains (arXiv:2603.15041), and our mark, set beforehand, was that La paired with a vacancy binds by over 0.05 eV at more than half of the walls. It does so at four of the six that were calculated, one of them by only 0.07 eV, and the other two give no binding, since the vacancy hops. That too is weak, as it tests only a sign, and our rule for telling a hop was settled after those runs.", "doubts": ["A free wall's step shifts one domain by 0.7 Å against the other. The fixed cell hinders that, which favours places midway through a step.", "Some of these results are doubtful; see the notes after them."], "frame": "The wall lies in the xy plane, with the domain A above it and B below, and a step moves it upwards, so that B grows. From the non-polar parent, A's cations are shifted against its anions towards +x, and B's towards −x, and at a 90° wall both towards +z as well. A row is a line of atoms along x.", "meanings": "The binding energy is how far the lowest of the wall's places lies below the defect deep in the domain that it prefers. It's about zero or negative for a defect that repels the wall. The highest climb is the largest rise from any place to a later one as the wall passes, where steps beyond those calculated are taken to have the clean barrier.", "binding_energy_eV": {"r²SCAN+rVV10": 0.542, "r²SCAN": 0.491, "PBEsol": 0.426, "LDA": 0.488, "HSE06": 0.451}, "energy_deep_in_B_less_that_deep_in_A_eV": {"r²SCAN+rVV10": -0.003, "r²SCAN": -0.003, "PBEsol": -0.004, "LDA": -0.003, "HSE06": -0.003}, "clean_wall's_barrier_eV": {"r²SCAN+rVV10": 0.308, "r²SCAN": 0.321, "PBEsol": 0.321, "LDA": 0.316, "HSE06": 0.337}, "highest_climb_to_pass_the_defect_upwards_and_downwards_eV": {"r²SCAN+rVV10": [0.85, 0.853], "r²SCAN": [0.812, 0.816], "PBEsol": [0.747, 0.75], "LDA": [0.804, 0.807], "HSE06": [0.789, 0.792]}, "agreement": "The methods agree on the sign of the defect's binding energy to the wall, and span 21% of the largest value. The methods agree on the sign of the highest climb to pass the defect, in the harder direction, less the clean wall's barrier, and span 21% of the largest value.", "as_the_wall_passes": {"states": ["defect deep in A", "wall 6.6 Å below the defect", "top of band 1", "wall 2.9 Å below the defect", "top of band 2", "wall 0.1 Å below the defect", "top of band 3", "wall 2.8 Å above the defect", "top of band 4", "wall 6.5 Å above the defect", "defect deep in B"], "energies_eV": {"r²SCAN+rVV10": [0.0, -0.011, 0.267, -0.24, -0.129, -0.545, -0.128, -0.241, 0.265, -0.007, -0.003], "r²SCAN": [0.0, -0.01, 0.279, -0.274, -0.142, -0.495, -0.14, -0.275, 0.277, -0.005, -0.003], "PBEsol": [0.0, -0.009, 0.286, -0.198, -0.05, -0.43, -0.061, -0.208, 0.287, -0.006, -0.004], "LDA": [0.0, -0.01, 0.281, -0.19, -0.046, -0.491, -0.06, -0.201, 0.283, -0.009, -0.003], "HSE06": [0.0, -0.007, 0.298, -0.279, -0.127, -0.455, -0.12, -0.275, 0.294, -0.003, -0.003]}}, "in_r²SCAN+rVV10": {"clean_wall_energy_mJ_per_m2": 276, "single_domain": {"lattice_Å": {"a": 5.231, "b": 5.018, "c": 5.043}, "change_of_polarisation_as_the_wall_passes_by_Berry_phases_µC_per_cm2": 108.0}, "deep_in_A": {"Al in place of Hf": {"distances_to_the_nearest_counter_ions_Å": [1.89, 1.89, 1.98, 2.01, 2.1, 2.13, 2.77, 3.14], "Bader_charge": 2.59}, "furthest_move_of_a_host_atom": "O, by 0.26 Å"}, "deep_in_B": {"Al in place of Hf": {"distances_to_the_nearest_counter_ions_Å": [1.89, 1.89, 1.98, 2.01, 2.1, 2.12, 2.78, 3.14], "Bader_charge": 2.59}, "furthest_move_of_a_host_atom": "O, by 0.27 Å"}, "at_the_lowest_of_the_wall's_places": {"Al in place of Hf": {"distances_to_the_nearest_counter_ions_Å": [1.83, 1.83, 1.85, 1.85, 2.45, 2.45, 2.87, 2.87], "Bader_charge": 2.59}, "furthest_move_of_a_host_atom": "O, by 0.22 Å"}}, "from_the_last_filled_level_to_the_first_empty_one_on_the_k-mesh_deep_in_A_deep_in_B_and_at_the_lowest_place_eV": {"about": "The charged sheet bends the bands across this cell, which can narrow these by 1 eV or more, and in a squat cell its images can widen them. So they're neither the crystal's gap nor a lone defect's level.", "r²SCAN+rVV10": [4.2, 4.14, 3.96], "HSE06": [5.3, 5.24, 5.04], "with_the_walls_and_no_defect": {"r²SCAN+rVV10": 4.85, "HSE06": 6.02}}, "structure_in_r²SCAN+rVV10": {"about": "The atoms within 3.9 Å of the defect at the lowest of the wall's places, in Å from it.", "atoms": ["Al 0.000 0.000 0.000", "O -1.001 1.319 -0.780", "O 1.003 1.318 0.781", "O -1.059 -1.052 1.092", "O 1.063 -1.052 -1.090", "O -1.473 -1.268 -1.485", "O 1.477 -1.270 1.489", "O -1.614 1.504 1.833", "O 1.617 1.504 -1.832", "Hf -0.134 2.449 -2.393", "Hf 0.136 2.449 2.396", "Hf -0.135 -2.486 -2.403", "Hf 0.138 -2.486 2.405", "Hf -2.527 -2.482 -0.018", "Hf 2.529 -2.481 0.021", "O -0.873 0.826 -3.345", "O 0.878 0.827 3.347", "Hf -2.514 2.536 0.021", "Hf 2.517 2.536 -0.018", "Hf -2.377 -0.143 2.691", "Hf 2.380 -0.143 -2.689", "Hf -2.650 -0.150 -2.718", "Hf 2.653 -0.150 2.720", "O -1.045 -3.620 -0.832", "O 1.048 -3.620 0.833"]}, "notes_on_the_results": {"doubts": ["From 4 of its places all or part of the flat wall leant or moved, as it relaxed or in the search for lower forms.", "The clean barrier in this cell is 12% below that of the same wall in its narrowest cell, for equal areas.", "At its lowest place the wall is partway through a step. Holding it there costs more for a larger area, so the binding depends on the defects' spacing."]}, "run_times": ["r²SCAN+rVV10 relaxation of the unit cell in our DFT code, with starts or steps proposed by the learned potential PET-MAD, and its Berry phases (12 atoms): 73 s on 8 vCPUs (AMD EPYC).", "r²SCAN+rVV10 relaxations and elastic bands of a clean wall in our DFT code, with starts or steps proposed by the learned potential PET-MAD (96 atoms): 3,454 s on 8 vCPUs (AMD EPYC).", "r²SCAN+rVV10 single points in our DFT code, with a search for lower electronic states (96 atoms): 697 s on 8 vCPUs (AMD EPYC).", "r²SCAN+rVV10 relaxations and elastic bands of the clean wall in the defect's cell, in our DFT code, with starts or steps proposed by the learned potential PET-MAD (192 atoms): 2,606 s on 32 vCPUs (AMD EPYC).", "r²SCAN+rVV10 relaxations of the defect with the wall at one place, in our DFT code, with starts or steps proposed by the learned potential PET-MAD, 8 runs (192 atoms): 275 to 2,732 s each on 16 vCPUs (AMD EPYC, Intel Xeon).", "r²SCAN+rVV10 relaxations in our DFT code, where the defect's forms at the wall's places differed, from each other's (192 atoms): 2,358 s on 16 vCPUs (Intel Xeon).", "a search by the learned potential PET-MAD for forms of the defect with one anion moved far, and r²SCAN+rVV10 relaxations in our DFT code of any low ones, 8 runs: 83 to 199 s each on 16 vCPUs (AMD EPYC, Intel Xeon).", "r²SCAN+rVV10 elastic bands of one step of the wall, in our DFT code, with starts or steps proposed by the learned potential PET-MAD, 4 runs (192 atoms): 2,961 to 8,292 s each on 16 vCPUs (AMD EPYC, Intel Xeon).", "r²SCAN+rVV10 single points in our DFT code, with a search for lower electronic states, 2 runs (192 atoms): 1,169 to 9,360 s each on 16 vCPUs (AMD EPYC, Intel Xeon).", "r²SCAN relaxation of the unit cell in our DFT code, with starts or steps proposed by the learned potential PET-MAD, and its Berry phases (12 atoms): 61 s on 8 vCPUs (AMD EPYC).", "r²SCAN single points in our DFT code, with a search for lower electronic states, 2 runs (192 atoms): 1,146 to 3,002 s each on 16 vCPUs (AMD EPYC).", "PBEsol relaxation of the unit cell in our DFT code, with starts or steps proposed by the learned potential PET-MAD, and its Berry phases (12 atoms): 63 s on 8 vCPUs (AMD EPYC).", "PBEsol single points in our DFT code, with a search for lower electronic states, 2 runs (192 atoms): 296 to 890 s each on 16 vCPUs (AMD EPYC, Intel Xeon).", "LDA relaxation of the unit cell in our DFT code, with starts or steps proposed by the learned potential PET-MAD, and its Berry phases (12 atoms): 55 s on 8 vCPUs (AMD EPYC).", "LDA single points in our DFT code, with a search for lower electronic states, 2 runs (192 atoms): 282 to 874 s each on 16 vCPUs (AMD EPYC, Intel Xeon).", "HSE06 relaxation of the unit cell in our DFT code, with starts or steps proposed by the learned potential PET-MAD (12 atoms): 63 s on 8 vCPUs (AMD EPYC).", "HSE06 single points in our DFT code, with a search for lower electronic states, 2 runs (192 atoms): 195 to 303 s each on one H100."]}